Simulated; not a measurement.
{"formula": "Th", "space_group": "Fm-3m", "property": "electron–phonon coupling and superconductivity", "method": {"name": "Harmonic phonons and their coupling to the electrons by linear response in r²SCAN, without spin–orbit coupling, and then the isotropic Eliashberg equations, with an assumed μ* of 0.13, the conventional value (arXiv:cond-mat/9604124), which we take at the phonons' root mean square energy", "program": "dft", "known_error": "In our tests on 39 superconductors it gave 0.3 to 5.5 times the measured transition temperature, and typically 1.3 times, on 20 its λ was typically 1.5 times the value inferred from experiment, and a few metals that hardly superconduct, or don't, got transitions of up to 12 K."}, "notes": ["The mesh of phonons stands for a supercell 14 Å wide. The electrons' smearing of 0.4 eV, with which the phonons were calculated, can hide a weak charge-density wave. For the sums over the Fermi surface, the phonons and their coupling were interpolated onto a much denser mesh.", "Spin–orbit coupling is left out, which may matter with Th.", "Our own script gets the gap at 0 K, which is Δ and not 2Δ, from the isotropic transition by Mitrović's fit, the coherence length from that gap, and the penetration depth from λ and the plasma energy, as means over directions for a crystal without defects."], "structure": {"cell": {"a": 5.04}, "sites": [["Th", "4a", 0, 0, 0]], "relaxed_in": "r²SCAN", "starting_structure": "a measured one from the Crystallography Open Database"}, "values": {"electron_phonon_coupling_lambda": 0.62, "most_strongly_coupled_share_of_the_zone_that_gives_half_of_lambda_percent": 43, "superconducting_temperature_K": 1.6, "superconducting_temperature_at_other_mu_star_K": {"0.10": 2.4, "0.16": 1.1}, "superconducting_temperature_anisotropic_K": 1.7, "superconducting_temperature_by_mcmillans_formula_K": 1.8, "superconducting_temperature_by_allen_and_dynes_formula_K": 1.8, "superconducting_gap_meV": 0.25, "gap_spread_percent": 33, "london_penetration_depth_nm": 35, "coherence_length_nm": 380, "sommerfeld_coefficient_with_phonon_enhancement_mJ_per_K2_per_mol_of_formula_units": 4.6, "states_of_both_spins_at_fermi_level_per_eV_per_atom": 1.2, "plasma_energy_eV": 7.3, "root_mean_square_fermi_speed_1e6_m_per_s": 0.73, "coupling_weighted_logarithmic_mean_phonon_energy_meV": 8.5, "coupling_weighted_root_mean_square_phonon_energy_meV": 9.4, "lambda_times_mean_square_phonon_energy_meV2": 54, "phonon_energy_below_which_half_of_lambda_lies_meV": 8.5, "highest_phonon_energy_meV": 14}, "measured": ["The measured resistivity is 15.4 μΩ cm, at 295 K (quoted by Wikipedia).", "The measured superconducting critical temperature is 1.37 K (quoted by Kvashnin et al., arXiv:1711.00278, 2017).", "A measured resistivity includes scattering by defects, and in a magnet by spins.", "Measured: Sommerfeld coefficient 4.3 mJ/(K²·mol of atoms) (α).", "Measured: Sommerfeld coefficient 4.31 mJ/(K²·mol of atoms).", "Measured: superconducting temperature 1.4 K."], "ground_state": {"method": "r²SCAN", "program": "dft", "energy_above_hull_meV_per_atom": 0, "magnetic_order": "none"}, "notes_on_the_results": {"notes": ["The anisotropic transition temperature is from equations that let the gap vary over the Fermi surface, and follow the density of states away from the Fermi level. At a quarter of that temperature, the middle 90% of the states at the Fermi level have gaps of 0.22 to 0.31 meV, a spread of 33% of their mean.", "With an eighth of the points on the mesh for the Fermi surface, λ comes out within 1%, and the transition within 0.1 K. The full mesh's density of states is within 3% of the converged one. The phonons' own mesh wasn't refined."]}, "run_times": {"this_property": ["r²SCAN single point (1 atom, 7×7×7 k-mesh): 2 s on 4 vCPUs (AMD EPYC 9R45).", "r²SCAN relaxation (1 atom, 14×14×14 k-mesh, 2 steps): 5 s on 4 vCPUs (Intel Xeon 6975P-C).", "r²SCAN relaxation (1 atom, 19×19×19 k-mesh, 2 steps): 6 s on 4 vCPUs (Intel Xeon 6975P-C).", "r²SCAN DFPT electron–phonon coupling with its ground state, Boltzmann resistivity and Eliashberg equations (1 atom, 12×12×12 k-mesh, 4×4×4 q-mesh, 34×34×34 fine k- and q-mesh): 55 s on 16 vCPUs (Intel Xeon).", "Together these used 16 vCPU-minutes."]}}